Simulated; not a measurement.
{"formula": "Ba4Bi2O", "space_group": "I4/mmm", "property": "large polarons", "method": {"name": "r²SCAN+rVV10, by Fröhlich's model and Feynman's solution of it, from the band masses, the Born charges and the vibrations at Γ, with the response to a field in r²SCAN", "program": "dft", "known_error": "In our tests on six simple semiconductors and halides, the electrons' coupling lay within 20% of the value that follows from measurements in five (listed by Devreese, arXiv:cond-mat/0004497) and was half of it in CuCl (whose measured phonon we took from memory), and holes, edges of d or f bands and compounds of Pb, Bi or Po weren't tested."}, "notes": ["Spin–orbit coupling is left out. Where an edge is made of the levels of Bi, other than s levels, it can change that carrier's mass severalfold, and the other values change with the mass.", "Masses are in electron masses, at the polar phonons' energy from each band edge, and α is the Fröhlich coupling. The model leaves out short-range forces, which can trap a carrier whatever its α.", "Here k is in the reciprocal vectors of the cell that is given.", "The remaining notes are on the crystal's structure and ground state.", "The ground state's two gaps alone don't show whether spin–orbit coupling has inverted the bands.", "Without spin–orbit coupling, the gap in r²SCAN+rVV10 of a compound of Pb, Bi or Po can be far wider than the real one, as it is in PbTe and Bi₂Te₃.", "With spin–orbit coupling a gap in r²SCAN+rVV10 is usually too narrow, unless the bands are inverted, so it needn't be nearer the real one than the gap without."], "caution": "Some of these results are doubtful; see the notes after them.", "values": {"electron_frohlich_coupling": null, "electron_polaron_binding_meV": null, "electron_polaron_mass_m_e": null, "hole_frohlich_coupling": null, "hole_polaron_binding_meV": null, "hole_polaron_mass_m_e": null, "mean_longitudinal_polar_phonon_meV": null}, "structure": {"cell": {"a": 5.285, "c": 18.475}, "sites": [["Ba", "4c", 0, 0.5, 0], ["Ba", "4e", 0, 0, 0.1693], ["Bi", "4e", 0, 0, 0.3615], ["O", "2a", 0, 0, 0]], "relaxed_in": "r²SCAN+rVV10", "starting_structure": "a calculated one from the Open Quantum Materials Database"}, "ground_state": {"method": "r²SCAN+rVV10", "program": "dft", "energy_above_hull_meV_per_atom": 0, "magnetic_order": "none"}, "notes_on_the_results": {"notes": ["A vibration at Γ is imaginary, at 79i cm⁻¹, so the crystal would distort. That vibration's kinetic energy is 60% O and 39% Ba.", "ε∞ is 8.93. What follows is for the undistorted crystal, and leaves out any vibration that stays imaginary with the long wave's own field. By the others, 1/ε∞ − 1/ε₀, as a mean over directions, is 0.0743. The longitudinal polar modes that screen most lie between 10 and 30 meV. One mean stands for them only roughly. Of all this, only ε∞ counts as a value.", "Electrons, at the zone-boundary point k = (0, 0, 1): the conductivity mass is 0.21, and α uses ⟨√m⟩² = 0.23. Summed over the polar modes, α is 1.03, and with a mean phonon of 18 meV the length √(ħ/2mω) is 30.5 Å. The polaron is bound by 18.5 meV, and its mass is 0.25. With the band's anisotropy, the coupling is taken to add to the polaron's mass as α = 1.17 would in a round band. By direction and band, the masses run from about 0.15 to 0.77 or more, so one mass stands for them only roughly. None of these numbers for the electrons counts as a value, since the crystal would distort.", "Holes, at the zone-boundary point k = (0, 0, 1): the conductivity mass is 0.32, and α uses ⟨√m⟩² = 0.38, over 2 bands. Summed over the polar modes, α is 1.35, and with a mean phonon of 18 meV the length √(ħ/2mω) is 23.8 Å. The polaron is bound by 24.0 meV, and its mass is 0.45. With the band's anisotropy, the coupling is taken to add to the polaron's mass as α = 1.82 would in a round band. By direction and band, the masses run from about 0.10 to 4.7 or more, so one mass stands for them only roughly. None of these numbers for the holes counts as a value, since the crystal would distort.", "With so narrow a calculated gap, ε∞ and a light band's mass can be far off, and the polarons' values with them."]}, "run_times": {"this_property": ["r²SCAN+rVV10 finite-difference Γ-point phonons with their ground state (7 atoms, 100 k-points): 32 s on 16 vCPUs (AMD EPYC).", "r²SCAN DFPT permittivity and Born charges with their ground state (7 atoms, 100 k-points, 600-point k-mesh for the density and further k-points of its own for the field's response): 50 s on 16 vCPUs (AMD EPYC).", "r²SCAN+rVV10 single point with band energies (7 atoms, 100 k-points, bands at 49 k-points): 15 s on 4 vCPUs (AMD EPYC).", "Together these used 23 vCPU-minutes."]}}